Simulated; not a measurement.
{"formula": "Rb2Li2ThTe4", "space_group": "C2/m", "property": "relaxed structure and formation energy", "method": {"name": "r²SCAN+rVV10", "program": "our DFT code"}, "notes": ["A learned potential took the relaxation's first steps, and DFT finished it. No distortion of lower symmetry was looked for, except any that an order of spins or orbitals brings, so the crystal may be unstable against one.", "The values with spin–orbit coupling rest on a further run, with no atom moved. All the others leave it out. In our tests on ThN and ThTe, the coupling raised the formation energy by 0.01 eV per atom in our DFT code, but by 0.06 and 0.03 in VASP.", "The hull is built from a list of measured and predicted phases of these elements, in the same method. Most of those were relaxed by a learned potential and then loosely by DFT, which in a few left the potential's cell as it was.", "In our tests the cohesive energies of Th to Cm missed by up to 1 eV per atom.", "A label such as Te1 counts that element's sites, in the structure's order.", "The formation energy is relative to bcc Rb, bcc Li, fcc Th and trigonal Te.", "Our list of phases has no other structure of this formula, so none was compared.", "Thorium has no stable isotope, so this crystal is radioactive.", "The gap in r²SCAN+rVV10 is typically 20 to 30% too narrow, by our tests.", "With spin–orbit coupling a gap in r²SCAN+rVV10 is usually too narrow, so it needn't be nearer the real one than the gap without."], "values": {"formation_energy_eV_per_atom": -1.386, "energy_above_hull_meV_per_atom": 0, "cohesive_energy_eV_per_atom": 3.75, "band_gap_eV": 1.81, "gap_is_direct": true, "least_direct_gap_eV": 1.81, "density_g_per_cm3": 5.0, "volume_Å3_per_atom": 34.21, "magnetic_order": "none", "formation_energy_with_spin_orbit_eV_per_atom": -1.382, "band_gap_with_spin_orbit_eV": 1.63, "least_direct_gap_with_spin_orbit_eV": 1.63, "dimensions_of_bonding": 3, "is_polar": false, "nearest_neighbours_Å": {"Li–Te": 2.77, "Th–Te": 3.13, "Rb–Te": 3.69}, "neighbours": {"Rb": "7 Te at 3.69 to 3.83 Å", "Li": "4 Te (2 at 2.77, 1 at 2.79 and 1 at 2.83 Å) [LiTe₄ tetrahedron, angles 106 to 112°]", "Th": "6 Te (2 at 3.13 and 4 at 3.15 Å) [ThTe₆ octahedron, angles 86 to 94°]", "Te1": "3 Li (2 at 2.77 and 1 at 2.83 Å), 1 Th at 3.13 Å and 3 Rb (2 at 3.69 and 1 at 3.75 Å)", "Te2": "1 Li at 2.79 Å, 2 Th at 3.15 Å and 4 Rb (2 at 3.80 and 2 at 3.83 Å)"}, "shortest_distances_of_other_pairs_Å": {"Li–Li": 3.19, "Li–Th": 3.85, "Rb–Li": 3.96}, "lowest_mixture_of_other_formulas": [{"formula": "Rb2ThTe3", "space_group": "C2/m", "share_of_atoms": 0.667, "formation_energy_eV_per_atom": -1.46, "structure_is_by_analogy": true}, {"formula": "Li2Te", "space_group": "Fm-3m", "share_of_atoms": 0.333, "formation_energy_eV_per_atom": -1.178, "structure_is_from": "the Materials Project"}], "energy_above_that_mixture_meV_per_atom": -20}, "structure": {"cell": {"a": 16.739, "b": 4.603, "c": 8.503, "beta": 109.98}, "sites": [["Rb", "4i", 0.1375, 0, 0.5643], ["Li", "4i", 0.3177, 0, 0.0115], ["Th", "2a", 0, 0, 0], ["Te", "4i", 0.1973, 0, 0.1775], ["Te", "4i", 0.4835, 0, 0.2407]], "relaxed_in": "r²SCAN+rVV10", "before_relaxation": {"source": "a calculated one from the Alexandria database", "space_group": "C2/m", "cell": {"a": 16.896, "b": 4.646, "c": 8.632, "beta": 109.68}, "sites": [["Rb", "4i", 0.1386, 0, 0.5656], ["Li", "4i", 0.3187, 0, 0.0127], ["Th", "2a", 0, 0, 0], ["Te", "4i", 0.1959, 0, 0.1737], ["Te", "4i", 0.4838, 0, 0.2371]]}}, "notes_on_the_results": {"notes": ["Through its 4 Te, Li shares edges with 2 Li and 2 Th, and corners with 2 Li (Li–Te–Li 112°) and 1 Th. Through its 6 Te, Th shares edges with 4 Li and 2 Th, and corners with 2 Li. That count leaves out Rb.", "The relaxed crystal is itself among the listed phases, one from Alexandria.", "No moments survive from a start with parallel spins.", "The band gap is direct, at Γ. The conduction bands are as low at the zone-boundary point k = (1, 0, 0), to within 0.01 eV. Here k is in the reciprocal axes of the conventional cell."], "on_the_method": {"known_error": "On compounds with a large volume per atom in our tests, it missed measured formation enthalpies by 0.06 eV per atom and volumes by 1.7% on average. Its competing phases and elements may have used any of our builds. Put on one zero, their energies agreed within 0.13 meV per atom in nine of ten, but about one magnetic run in fifty ended in another state."}}, "run_times": {"relaxation_and_ground_state": ["The learned potential PET-MAD, first guess at the structure, which DFT may not use (9 atoms): 13 s on 4 vCPUs (Intel Xeon).", "Our DFT code, r²SCAN+rVV10 single point, 3 runs (9 atoms): from 9 s (24 k-points) to 12 s (128 k-points) on 4 vCPUs (AMD EPYC), summing to 31 s.", "Our DFT code, r²SCAN+rVV10 relaxation (9 atoms, 36 k-points, 4 steps): 8 s on 16 vCPUs (AMD EPYC).", "Our DFT code, r²SCAN+rVV10 single point with band energies (9 atoms, 36 k-points, bands at 85 k-points): 7 s on 16 vCPUs (AMD EPYC).", "Our DFT code, r²SCAN+rVV10 single point with band energies (9 atoms, 36 k-points, bands at 16 k-points): 14 s on 4 vCPUs (AMD EPYC).", "Our DFT code, r²SCAN+rVV10+SOC single point with band energies, 2 runs (9 atoms, 24 k-points): 10 s (bands at 13 k-points) and 10 s (with a search for the band edges over many further k-points) on 16 vCPUs (AMD EPYC).", "Together these used 13 vCPU-minutes."]}}